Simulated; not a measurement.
{"formula": "Cs3NbBr7", "space_group": "Cm", "property": "magnetic ground state among collinear orders", "method": {"name": "r²SCAN+rVV10", "program": "dft", "known_error": "On insulators without a U in our tests, it told rightly whether a magnet has a net moment or is an antiferromagnet in 124 of 135, missed measured ordered moments by 0.4 μB on average, and gave an order to 9 of 22 that really have none. Its competing phases and elements may have used any of our builds. Put on one zero, their energies agreed within 0.13 meV per atom in nine of ten, but about one magnetic run in fifty ended in another state."}, "notes": ["The moments are spins alone, and a site's is that within a sphere whose radius is about 0.4 of its atom's shortest bond. That holds only a third to three quarters of a 4d or 5d ion's spin.", "Without a U, the gap in r²SCAN+rVV10 of a compound with moments on an open d shell can be several times too narrow."], "caution": "Some of these results are doubtful; see the notes after them.", "structure": {"cell": {"a": 9.487, "b": 10.41, "c": 9.261, "beta": 109.51}, "sites": [["Cs", "2a", 0, 0, 0], ["Cs", "4b", 0.0904, 0.2603, 0.5223], ["Nb", "2a", 0.4978, 0, 0.0424], ["Br", "2a", 0.38, 0, 0.2652], ["Br", "2a", 0.601, 0, 0.8163], ["Br", "2a", 0.8865, 0, 0.596], ["Br", "4b", 0.1847, 0.3262, 0.1855], ["Br", "4b", 0.3134, 0.1754, 0.9016]], "relaxed_in": "r²SCAN+rVV10", "starting_structure": "a calculated one from the Alexandria database"}, "values": {"magnetic_order": "ferromagnetic", "kind_of_order_is_decided_in_this_method": false, "net_moment_μB_per_formula_unit": 1.0, "magnetisation_T": 0.027, "site_moments_μB": {"Nb": 0.7}, "list_of_orders": [{"order": "spins opposed in none of the Nb–Nb pairs at 7.04 Å and all at 9.26 Å", "energy_meV_per_magnetic_atom": 0.0}, {"order": "parallel spins", "energy_meV_per_magnetic_atom": 0}, {"order": "spins opposed in half of the Nb–Nb pairs at 7.04 Å and all at 9.26 Å", "energy_meV_per_magnetic_atom": 1.0}, {"order": "spins opposed in half of the Nb–Nb pairs at 7.04 Å and none at 9.26 Å", "energy_meV_per_magnetic_atom": 1.1}, {"order": "spins opposed in all of the Nb–Nb pairs at 7.04 Å and all at 9.26 Å", "energy_meV_per_magnetic_atom": 2.2}]}, "ground_state": {"method": "r²SCAN+rVV10", "program": "dft", "energy_above_hull_meV_per_atom": 91}, "notes_on_the_results": {"notes": ["By their coarse meshes of k-points, the list's energies can be several meV off.", "The magnetic order is undecided, since the lowest states are too close to rank with confidence. One of them has opposed spins and no net moment, and the values are for another.", "This is the lowest state found from 11 collinear starts. The list's distances and energies, per Nb, are from rougher runs with fewer k-points, on the structure relaxed from parallel spins. With the full k-points, and relaxed only where that promised a gain, the best other state lies within 0.1 meV per Nb of it. In the rougher runs, an opposed order at +2.2 meV per Nb has a gap in r²SCAN+rVV10 that is 0.10 eV wider than parallel spins'. The list leaves out further states, from +2.3 up."]}}